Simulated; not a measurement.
{"material": "amorphous Sr₀.₈Al₀.₂O₀.₆₇N₀.₂₉ on 4H-SiC", "family": "amorphous insulators on GaN and silicon carbide", "design": {"channel": "4H-SiC", "host": "Sr", "guest": "Al", "share": 0.2, "nitrogen": 0.3}, "what": "band alignment of amorphous Sr₀.₈Al₀.₂O₀.₆₇N₀.₂₉ on 4H-SiC(0001)", "method": "The line-up is the mean of 10 stacks in r²SCAN, and the insulator's edges are the median of 5 vibrating cells in dielectric-dependent PBE0. All were quenched with the learned potential PET-MAD. The channel's edges are HSE06's, with spin–orbit coupling. The code is our DFT code, but for the channel's lattice and spin–orbit shift and the permittivity, which are VASP's. The interfaces are abrupt, with no interlayer. A stack has a gap if r²SCAN gives it over 0.3 eV at its one k-point. The others are averaged in, and the barriers are unsound if they are the majority. The optical permittivity is from r²SCAN in VASP.", "check_against_measurements": {"summary": "Barriers for holes were compared with 18 photoemission values from three groups, mostly of simple oxides on GaN. A change of insulator within one group's values was 0.63 eV off, against 1.03 eV for predicting no change, but among the metal oxides alone it was hardly better than predicting no change. Barriers for electrons failed the same check (1.6 eV off, no better than no change), and oxynitrides, the interface's own dipole and the other properties are unchecked.", "properties": {"barrier for holes": {"bar": "missed, with an error in a change of 0.63 eV, where 0.5 was allowed and predicting no change gives 1.03", "least_change_taken_as_resolved": "0.65 eV"}}, "failed": {"barrier for electrons": "an error in a change of 1.63 eV, against a bar of 0.50 and 1.60 for predicting no change"}}, "known_limit": "Against 12 measured cases on GaN and SiC, ten of this method's conduction edges were within about 0.8 eV, as often high as low. MgO's was about 3 eV too low, and that of an oxide of Al and Ti 1.5 eV too high. So a change in the barrier for electrons between insulators was no better than predicting none.", "caveats": ["By our own rule, a cell is partly crystallised if its cations' strongest Bragg peak is over half a perfect crystal's. Glassy ones have 0.15 to 0.4 of it, and some lie between.", "The hybrid's gaps of these glasses can miss those of real films by about 2 eV either way. Silica's is 9.9 eV against a measured 8.9 (Afanas'ev and Stesmans, 2000), and MgO's barriers on GaN are 2.3 eV for holes and 0.1 for electrons, against a measured 1.2 and 2.8 (Supardan and colleagues, 2019)."], "percent_of_stacks_with_a_gap": 30.0, "channel_gap_ev": 3.137, "values": {"electron_barrier_ev": null, "hole_barrier_ev": null, "insulator_gap_ev": 2.84}, "standard_errors_of_sampling": {"electron_barrier_ev": 0.234, "hole_barrier_ev": 0.212, "insulator_gap_ev": 0.133}, "partly_crystallised_but_counted_with_the_rest": {"stacks": "0 of 10", "cells_of_the_glass": "0 of 5"}, "definitions": "The barrier for holes is the channel's valence edge less the insulator's, and that for electrons is the insulator's conduction edge less the channel's. By our own rule, the glass's valence edge passes over one filled level for every 20 anions, which in oxides usually puts it 0.2 to 0.7 eV under the highest, and with nitrogen can put it further. Its conduction edge passes over up to as many empty levels that are spread over fewer than ten atoms.", "notes_on_the_results": {"why_null": "Most of this design's stacks have no gap, so charge can cross their interfaces and pin the line-up. The mean barriers are left null, as are those of each stack with no gap."}, "run_times": ["r²SCAN and HSE06 on the channel's crystal in our DFT code (8 atoms): 8 s on 16 vCPUs (Intel Xeon).", "melt, quench and vibrations of the glass with PET-MAD, 6 runs (108 atoms): 1,659 to 2,059 s each on 4 vCPUs (AMD EPYC).", "r²SCAN relaxation of the glass in our DFT code, 5 runs (108 atoms): 147 to 1,600 s each on 16 vCPUs (AMD EPYC, Intel Xeon).", "levels of the glass in our DFT code, once with HSE06 and twice with dielectric-dependent PBE0, 5 runs (108 atoms): 513 to 756 s each on 16 vCPUs (Intel Xeon).", "r²SCAN relaxation of the glass in our DFT code, with no result: 1,129 s on 16 vCPUs (Intel Xeon).", "melt and quench of the insulator on the channel with PET-MAD, 10 runs (280 atoms): 734 to 1,917 s each on 16 vCPUs (AMD EPYC, Intel Xeon).", "r²SCAN relaxation of the stack in our DFT code, 10 runs (376 atoms): 388 to 1,860 s each on 16 vCPUs (Intel Xeon)."]}